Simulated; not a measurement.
{"property": "core-level binding energies and their shifts (XPS)", "surface": "α-cristobalite SiO₂(101) with 4.9 single silanols per nm²", "species": "What this step leaves on the surface.", "step": "Oxidant's insertion, on α-cristobalite SiO₂(101) with 4.9 single silanols per nm²: first Ta(NMe₂)₅ binds at O–H and loses NMe₂ as HNMe₂; and in this step O₃ enters a C–H bond of the grafted group's NMe₂", "equation": "O–Ta(NMe₂)₄* + O₃ → O–Ta(NMe₂)₃(NMeCH₂–OOOH)*", "notation": "A star marks what is bound to the surface. The atoms before a grafted atom count the surface's hydrogens that its ligands have taken, and it may be bonded to more. NMe₂ is dimethylamido.", "molecules": ["Ta(NMe₂)₅, pentakis(dimethylamido)tantalum (PDMAT)", "O₃, ozone"], "structure_from": "r²SCAN+rVV10 in our DFT code relaxed it, after a search with a learned potential. In that functional the step's energy is -2.44 eV, where a negative one is downhill. That doesn't show that the step occurs, and the product may have lower forms.", "slab": "The slab was cut from the bulk crystal, with two sheets of tetrahedra. Its lowest layers are held at the bulk's places, and their cut bonds are capped with H. Its top was annealed with the learned potential PET-MAD-S 1.6, and r²SCAN+rVV10 then chose among several forms. Here its cell has 67 O, 32 Si, 39 H, Ta, 8 C and 4 N in all, on 1.63 nm², which makes 0.61 of the added species per nm².", "definition": "A binding energy is the energy that takes one electron out of that atom's core shell, with the other electrons relaxed and the nuclei held, as in the main line of an X-ray photoelectron spectrum (XPS). It counts from the clean face's vacuum level, with the substrate's own lines held where they are on the clean face, as spectra are aligned in practice. A measured spectrum counts from the sample's Fermi level, and so lies several eV lower, so it's the distances between the lines here, the substrate's included, that compare with one. A shift is this line less the other, so that a positive one is a higher binding energy. Its initial-state part is the change in the depth of the shell's Kohn–Sham level without a hole, and its final-state part is the rest, which is negative where the hole is better screened. Satellites, multiplets and vibrations are left out.", "method": "Plane-wave PAW DFT in VASP 6.6.1, in r²SCAN, HSE06 and PBEsol, all on that one structure, with a cutoff of 450 eV, real-space projectors, Gaussian smearing of 0.05 eV, the Γ point, and the Coulomb kernel cut off across the vacuum. The PAW files are O, Si_GW, H, Ta_pv, C and N_GW. Each energy is the difference of two self-consistent total energies, with and without the hole (ΔSCF). The hole is spherical and has no spin, and the rest of the core is frozen. The runs have no spin. The electron leaves the slab. Our own classical correction turns the thin slab, with a hole in every cell, into a thick solid with one hole. It treats the hole as a charge in a layered dielectric (after Komsa and Pasquarello, Phys. Rev. Lett. 110, 095505, 2013), whose permittivity is the slab's own answer to a field in r²SCAN. With a hole the bands' fillings are held, with few or no empty bands, so VASP's warnings of too few bands and of their order are expected. The energy is minimised until a step gains under 3 meV, or for at most 16 steps (twice, if those still gain over 30), in PBEsol from the ground state's orbitals, and then in each other functional from the last one's. That aims at the state which grows out of the ground state, though where the hole pulls an empty level down, electrons can drift into it. Charges are Bader's, from critic2, and count the hole's own. They're only a rough guide to a shift, since a hole makes its atom's basin swell, and the border between two atoms of one element moves easily. So a species' gain of Bader electrons overstates what the hole draws from the slab, most of all where its atom is bonded to the surface. A bond here is a distance within about 0.4 Å of the sum of two covalent radii.", "scale": "The calculation gives only differences, so each functional is made to match one measured line of each element, which no shift depends on: Ta 4f7/2 at 21.6 eV from the Fermi level in tantalum (as given by the X-Ray Data Booklet), with HSE06 made to match r²SCAN on TaCl5 gas instead; O 1s at 539.9 eV in H2O gas (as given by Ozaki et al., 2016); N 1s at 405.52 eV in NH3 gas (as given by Jana and Herbert, 2023); C 1s at 290.84 eV in CH4 gas (as given by Wang and Chong, 2025); Si 2p3/2 at 107.1 eV in SiH4 gas (our estimate from the 107.3 eV that Ozaki et al., 2016 give for Si 2p, which we take for the doublet's centre). ", "known_errors": "Our lab check was on OH, water and small molecules on oxides, half of them on TiO₂. r²SCAN missed 14 measured shifts between two lines of one element in one sample by 0.30 eV on average, or 11% of their mean size (HSE06 by 0.31 eV and PBEsol by 0.29 eV), and by 1.1 at most, and had the right sign in 14 of the 14 of 0.2 eV or more. It missed 4 distances between lines of unlike elements by 0.34 eV on average, or 0.16% (HSE06 by 0.26 eV and PBEsol by 0.53 eV), and by 0.5 at most. That met our own marks. It had no case like this one, with such a species on this sort of substrate, so these values' errors may be larger. A transition metal's own line in a compound is less sure: r²SCAN missed 6 measured shifts of Ti, Cr, Fe and Co between gases by 0.45 eV on average, or 18% (HSE06 by 0.30 eV). The scale of Ta is set in a metallic crystal, and carries over to other materials less well. On such scales r²SCAN's binding energies of gases were off from measurements by -0.1 to +0.1 eV for Sn, -1.2 to -0.3 eV for Ti, -1.1 to -0.3 eV for Cr, +0.3 to +0.4 eV for Fe and +0.2 to +0.9 eV for Co (at most 0.3%), and no other element was tested. A distance between such a line and another element's has that error too, and shifts between like compounds should be surer. On the molecules by which we chose the PAW files, r²SCAN's shifts differed on average from those of all-electron PySCF, whose whole core relaxes, by 0.19 eV for Ta (6%; 3 molecules; 0.07 eV in the final-state part alone), 0.03 eV for O (2%; 8 molecules; 0.05 eV in the final-state part alone), 0.04 eV for N (1%; 8 molecules; 0.02 eV in the final-state part alone), 0.05 eV for C (1%; 10 molecules; 0.03 eV in the final-state part alone) and 0.18 eV for Si (7%; 6 molecules; 0.11 eV in the final-state part alone). In tests on a few insulators and semiconductors, a line moved by 0.03 eV on average and 0.16 at most with the holes twice as far apart, at the same coverage (21 holes, in PBEsol); by 0.03 eV on average and 0.10 at most with a thicker slab (9 holes, in PBEsol); by 0.01 eV on average and 0.08 at most with a finer k-mesh (15 holes, in PBEsol); by 0.03 eV on average and 0.13 at most with a cutoff of 600 eV and exact projectors (9 holes, in r²SCAN). Between our thin slabs of one compound, the distance of the substrate's own lines from each other varies by up to about 0.4 eV (0.7 in SrTiO₃). No shift of a surface species from a free molecule was checked against measurements, and such a one also has the error of the face's vacuum level. The lines are for this coverage, and include the field of the species in the other cells. In three PBEsol tests outside metals, a quarter of the coverage moved a line by 0.14 to 0.37 eV, or 14 to 27% of the species' change to the vacuum level. A line also depends on its structure: bonds 0.02 Å shorter moved one molecule's Hf 4f by 0.22 eV.", "substrate": {"about": "Its own lines are of a hole on one atom near the clean slab's middle, which is only 4 Å under its outermost atoms, moved by their initial-state shifts to the mean of that element's atoms there.", "binding_energy_eV": {"Si 2p3/2": {"r²SCAN": 108.64, "HSE06": 108.69, "PBEsol": 108.4}, "O 1s": {"r²SCAN": 537.97, "HSE06": 537.95, "PBEsol": 537.94}}, "electronic_permittivity_in_the_slab's_middle_in_r²SCAN": 2.2, "change_of_the_vacuum_level_from_the_clean_face's_in_r²SCAN_eV": -0.73}, "lines": [{"line": "Ta 4f7/2", "atom": "Ta1", "which_is": "Ta in C8H24N4O3Ta, bonded to 4 N and O, and to O of the surface", "atoms_like_it_with_itself": 1, "bond_lengths_ang": {"N": [1.99, 1.99, 2.02, 2.17], "O": [2.45], "surface O": [1.99]}, "height_over_the_clean_face's_outermost_heavy_atom_ang": 2.0, "binding_energy_eV": {"r²SCAN": 30.61, "HSE06": 30.6, "PBEsol": 30.08}, "shifts": [{"from": "free Ta(NMe2)5's Ta bonded to 5 N", "eV": {"r²SCAN": 1.23, "HSE06": 1.26, "PBEsol": 1.19}, "initial-state_part_in_r²SCAN_eV": 1.73, "final-state_part_in_r²SCAN_eV": -0.5}], "in_r²SCAN": {"bader_charge_without_and_with_the_hole_e": [2.65, 2.38], "species'_gain_of_bader_electrons_with_the_hole": 0.19, "correction_for_the_hole's_images_already_included_eV": 2.3}}, {"line": "O 1s", "atom": "O2", "which_is": "O in C8H24N4O3Ta, bonded to H and O", "atoms_like_it_with_itself": 1, "bond_lengths_ang": {"H": [0.97], "O": [1.41]}, "height_over_the_clean_face's_outermost_heavy_atom_ang": 1.3, "doubt": "Its energy was slow to settle, probably as electrons drifted into a level that the hole pulls down. So every functional's value may include some or all of that transfer, and a measured line may be split, or lie higher. ", "binding_energy_eV": {"r²SCAN": 539.39, "HSE06": 539.62, "PBEsol": 539.32}, "shifts": [{"from": "the substrate's own line", "eV": {"r²SCAN": 1.41, "HSE06": 1.67, "PBEsol": 1.37}, "initial-state_part_in_r²SCAN_eV": 1.81, "final-state_part_in_r²SCAN_eV": -0.4}, {"from": "free O3's O bonded to O", "eV": {"r²SCAN": -2.36, "HSE06": -2.13, "PBEsol": -2.46}, "initial-state_part_in_r²SCAN_eV": -0.77, "final-state_part_in_r²SCAN_eV": -1.59}], "in_r²SCAN": {"bader_charge_without_and_with_the_hole_e": [-0.56, -0.45], "species'_gain_of_bader_electrons_with_the_hole": 0.08, "correction_for_the_hole's_images_already_included_eV": 2.24}}, {"line": "N 1s", "atom": "N3", "which_is": "N in C8H24N4O3Ta, bonded to 2 C and Ta", "atoms_like_it_with_itself": 3, "bond_lengths_ang": {"C": [1.43, 1.47], "Ta": [2.17]}, "hydrogen_bonds": ["accepted from O, 1.80 Å from the H"], "height_over_the_clean_face's_outermost_heavy_atom_ang": 1.6, "binding_energy_eV": {"r²SCAN": 403.44, "HSE06": 403.49, "PBEsol": 403.59}, "shifts": [{"from": "free Ta(NMe2)5's N bonded to 2 C and Ta (the mean of 5 such atoms, at 402.88 eV in r²SCAN, which lie from 402.74 to 403.32)", "eV": {"r²SCAN": 0.56, "HSE06": 0.54, "PBEsol": 0.54}, "initial-state_part_in_r²SCAN_eV": 1.11, "final-state_part_in_r²SCAN_eV": -0.55}], "in_r²SCAN": {"bader_charge_without_and_with_the_hole_e": [-1.23, -1.18], "species'_gain_of_bader_electrons_with_the_hole": 0.12, "range_of_the_like_atoms'_initial-state_shifts_from_this_one_eV": [-0.01, 0.21], "correction_for_the_hole's_images_already_included_eV": 2.26}}, {"line": "N 1s", "atom": "N4", "which_is": "N in C8H24N4O3Ta, bonded to 2 C and Ta", "atoms_like_it_with_itself": 1, "bond_lengths_ang": {"C": [1.46, 1.46], "Ta": [1.99]}, "hydrogen_bonds": ["accepted from O, 1.88 Å from the H"], "height_over_the_clean_face's_outermost_heavy_atom_ang": 1.9, "binding_energy_eV": {"r²SCAN": 404.1, "HSE06": 404.17, "PBEsol": 404.24}, "shifts": [{"from": "free Ta(NMe2)5's N bonded to 2 C and Ta (the mean of 5 such atoms, at 402.88 eV in r²SCAN, which lie from 402.74 to 403.32)", "eV": {"r²SCAN": 1.21, "HSE06": 1.23, "PBEsol": 1.18}, "initial-state_part_in_r²SCAN_eV": 1.8, "final-state_part_in_r²SCAN_eV": -0.59}], "in_r²SCAN": {"bader_charge_without_and_with_the_hole_e": [-1.28, -1.19], "species'_gain_of_bader_electrons_with_the_hole": 0.13, "correction_for_the_hole's_images_already_included_eV": 2.27}}, {"line": "C 1s", "atom": "C5", "which_is": "C in C8H24N4O3Ta, bonded to 2 H, N and O", "atoms_like_it_with_itself": 1, "bond_lengths_ang": {"H": [1.09, 1.09], "N": [1.43], "O": [1.47]}, "height_over_the_clean_face's_outermost_heavy_atom_ang": 1.4, "binding_energy_eV": {"r²SCAN": 292.25, "HSE06": 292.4, "PBEsol": 292.13}, "shifts": [{"from": "free Ta(NMe2)5's C bonded to 3 H and N", "eV": {"r²SCAN": 1.58, "HSE06": 1.71, "PBEsol": 1.48}, "initial-state_part_in_r²SCAN_eV": 2.35, "final-state_part_in_r²SCAN_eV": -0.77}], "in_r²SCAN": {"bader_charge_without_and_with_the_hole_e": [0.79, -0.32], "species'_gain_of_bader_electrons_with_the_hole": 0.08, "correction_for_the_hole's_images_already_included_eV": 2.24}}, {"line": "O 1s", "atom": "O6", "which_is": "O in C8H24N4O3Ta, bonded to C, O and Ta", "atoms_like_it_with_itself": 1, "bond_lengths_ang": {"C": [1.47], "O": [1.47], "Ta": [2.45]}, "height_over_the_clean_face's_outermost_heavy_atom_ang": 2.3, "doubt": "Its energy was slow to settle, probably as electrons drifted into a level that the hole pulls down. So every functional's value may include some or all of that transfer, and a measured line may be split, or lie higher. ", "binding_energy_eV": {"r²SCAN": 538.78, "HSE06": 539.04, "PBEsol": 538.77}, "shifts": [{"from": "the substrate's own line", "eV": {"r²SCAN": 0.8, "HSE06": 1.08, "PBEsol": 0.83}, "initial-state_part_in_r²SCAN_eV": 1.92, "final-state_part_in_r²SCAN_eV": -1.12}, {"from": "free O3's O bonded to O", "eV": {"r²SCAN": -2.97, "HSE06": -2.72, "PBEsol": -3.0}, "initial-state_part_in_r²SCAN_eV": -0.67, "final-state_part_in_r²SCAN_eV": -2.3}], "in_r²SCAN": {"bader_charge_without_and_with_the_hole_e": [-0.62, -0.39], "species'_gain_of_bader_electrons_with_the_hole": 0.09, "correction_for_the_hole's_images_already_included_eV": 2.26}}, {"line": "O 1s", "atom": "O7", "which_is": "O in C8H24N4O3Ta, bonded to 2 O", "atoms_like_it_with_itself": 1, "bond_lengths_ang": {"O": [1.41, 1.47]}, "height_over_the_clean_face's_outermost_heavy_atom_ang": 2.4, "doubt": "Its energy was slow to settle, probably as electrons drifted into a level that the hole pulls down. So every functional's value may include some or all of that transfer, and a measured line may be split, or lie higher. ", "binding_energy_eV": {"r²SCAN": 539.87, "HSE06": 540.2, "PBEsol": 539.88}, "shifts": [{"from": "the substrate's own line", "eV": {"r²SCAN": 1.9, "HSE06": 2.25, "PBEsol": 1.93}, "initial-state_part_in_r²SCAN_eV": 3.13, "final-state_part_in_r²SCAN_eV": -1.23}, {"from": "free O3's O bonded to 2 O", "eV": {"r²SCAN": -7.43, "HSE06": -7.32, "PBEsol": -7.37}, "initial-state_part_in_r²SCAN_eV": -4.46, "final-state_part_in_r²SCAN_eV": -2.97}], "in_r²SCAN": {"bader_charge_without_and_with_the_hole_e": [-0.06, -0.01], "species'_gain_of_bader_electrons_with_the_hole": 0.1, "correction_for_the_hole's_images_already_included_eV": 2.27}}, {"line": "C 1s", "atom": "C8", "which_is": "C in C8H24N4O3Ta, bonded to 3 H and N", "atoms_like_it_with_itself": 7, "bond_lengths_ang": {"H": [1.09, 1.1, 1.1], "N": [1.46]}, "height_over_the_clean_face's_outermost_heavy_atom_ang": 3.4, "binding_energy_eV": {"r²SCAN": 291.05, "HSE06": 291.08, "PBEsol": 291.02}, "shifts": [{"from": "free Ta(NMe2)5's C bonded to 3 H and N", "eV": {"r²SCAN": 0.38, "HSE06": 0.4, "PBEsol": 0.37}, "initial-state_part_in_r²SCAN_eV": 0.91, "final-state_part_in_r²SCAN_eV": -0.53}], "in_r²SCAN": {"bader_charge_without_and_with_the_hole_e": [0.42, -0.75], "species'_gain_of_bader_electrons_with_the_hole": 0.09, "range_of_the_like_atoms'_initial-state_shifts_from_this_one_eV": [-0.42, 0.32], "correction_for_the_hole's_images_already_included_eV": 2.36}}, {"line": "O 1s", "atom": "O9", "which_is": "surface O bonded to Si, and to Ta of the species", "atoms_like_it_with_itself": 1, "bond_lengths_ang": {"Si": [1.59], "species Ta": [1.99]}, "height_over_the_clean_face's_outermost_heavy_atom_ang": 0.1, "binding_energy_eV": {"r²SCAN": 536.23, "HSE06": 536.22, "PBEsol": 536.28}, "shifts": [{"from": "the substrate's own line", "eV": {"r²SCAN": -1.75, "HSE06": -1.73, "PBEsol": -1.67}, "initial-state_part_in_r²SCAN_eV": -0.87, "final-state_part_in_r²SCAN_eV": -0.88}], "in_r²SCAN": {"bader_charge_without_and_with_the_hole_e": [-1.46, -0.85], "correction_for_the_hole's_images_already_included_eV": 2.19}}], "agreement_of_the_functionals": {"shifts_whose_sign_they_agree_on": 12, "shifts_whose_sign_they_disagree_on": 0, "their_mean_span": "0.18 eV, or 9% of the shifts' mean size"}, "clean_face's_top_atoms'_binding_energies_in_r²SCAN_eV": ["O bonded to H and Si, 0.3 Å deep: 538.52", "O bonded to 2 Si, 1.3 Å deep: 538.13", "O bonded to 2 Si, 1.9 Å deep: 538.04", "O bonded to 2 Si, 2.9 Å deep: 537.98"], "structure": {"about": "In Å, with z along the outward normal. The atoms with lines are numbered, and the rest of the species and the slab's nearest atoms follow.", "cell_ang": [[12.857, 0.0, 0.0], [-2.052, 12.692, 0.0], [0.0, 0.0, 24.0]], "atoms": ["Ta1 0.00 0.00 0.00", "O2 3.34 2.33 -0.71", "N3 1.53 -1.49 -0.40", "N4 -1.77 -0.90 -0.13", "C5 2.71 -0.71 -0.60", "O6 2.40 0.41 0.29", "O7 3.44 1.45 0.39", "C8 -1.07 2.49 1.41", "O9 0.38 0.39 -1.91", "C -2.96 -0.41 0.56", "C -1.92 -2.31 -0.50", "H -3.85 -0.61 -0.04", "H -2.90 0.66 0.73", "H -3.09 -0.92 1.53", "H -1.04 -2.68 -1.03", "H -2.79 -2.45 -1.15", "H -2.08 -2.93 0.40", "C 1.74 -2.53 0.61", "H 4.01 1.97 -1.32", "H 2.80 -0.31 -1.62", "H 3.64 -1.19 -0.28", "H 2.45 -3.27 0.23", "H 0.80 -3.04 0.80", "H 2.12 -2.13 1.55", "C 0.18 3.05 -0.52", "N -0.36 1.94 0.26", "H 0.83 2.71 -1.32", "H 0.77 3.72 0.12", "H -0.64 3.64 -0.95", "H -1.92 3.09 1.07", "H -1.44 1.70 2.06", "H -0.42 3.14 2.00", "C 0.96 0.49 2.86", "N 0.09 -0.28 1.99", "C -0.54 -1.34 2.76", "H 1.38 1.35 2.34", "H 0.40 0.85 3.74", "H 1.79 -0.12 3.23", "H 0.21 -1.98 3.24", "H -1.18 -0.93 3.55", "H -1.15 -1.98 2.12", "Si 0.63 0.98 -3.37", "H 1.08 -2.55 -1.78", "H -2.40 -0.21 -1.76", "O 0.69 -3.36 -2.21", "O 1.90 1.99 -3.36", "O 3.11 -1.37 -3.78", "O 4.27 -2.97 -1.99", "O -0.69 1.81 -3.81", "O -3.03 0.12 -2.45", "O 6.20 3.08 -2.31", "O 0.89 -0.18 -4.48", "O 4.42 2.12 -4.00", "O -2.32 -2.05 -3.87", "H 4.08 -3.91 -1.99", "H -3.10 2.37 -2.00", "O -3.39 3.29 -2.04", "O -3.50 -4.38 -3.33", "O -1.82 5.06 -3.35", "Si 4.42 -2.24 -3.43", "Si 5.98 2.48 -3.81", "Si 2.96 2.75 -4.30", "Si -3.15 -0.66 -3.87", "Si 0.55 -3.87 -3.72", "H 7.12 3.07 -1.99"]}, "run_times": ["the ground state of a slab in VASP, in PBEsol and then r²SCAN and then HSE06, with its answer to a field (151 atoms): 1,590 s on 16 vCPUs (AMD EPYC).", "a core hole of a slab in VASP, in PBEsol and then r²SCAN and then HSE06, 9 runs (151 atoms): 835 to 1,666 s each on 16 vCPUs (AMD EPYC)."]}